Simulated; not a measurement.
{"property": "XPS core-level shifts at a defect", "host": "zinc-blende GaAs", "formula": "GaAs", "space_group": "F-43m", "defect": "Mg on a site of Ga", "symbol": "Mg_Ga(-1)", "charge": -1, "series": ["Core-level shifts of the host's atoms around a guest on a site of Ga in zinc-blende GaAs"], "method": "Every value is calculated by DFT, and not measured, in the plane-wave PAW program VASP 6.6.1. The cell has 216 sites, on a lattice from r²SCAN in our DFT code, with one mean-value k-point, a cutoff of 410 eV, a finer grid for the density than usual and the PAW files As_GW, Ga_GW and Mg_GW. The Ga that gets a hole has Ga_d_GW instead, whose d shell is in the valence, both with the hole and without, but not in the relaxation or the table of atoms. The start is the lowest state of this charge in an earlier search of many sites, shapes and spins, in r²SCAN and HSE06. Its relaxation is in the meta-GGA r²SCAN, as a closed shell. That state's bonds, charges and core levels are used to choose at most three atoms, within 5.5 Å of the defect. On that structure, r²SCAN, the screened hybrid HSE06 and the GGA PBEsol give each one's binding energy as the difference of two total energies (ΔSCF), without and with a whole core hole. Its electron leaves the cell, the valence electrons relax, and the atoms and the other core electrons are held. The hole has no spin, and there is no spin–orbit coupling. Such an energy holds a constant of the PAW file, so only its shift is given, from a reference in the same supercell. Our own code aligns each cell with the perfect one by its far atoms' core levels, and takes out the potential of a charged defect's images, as Kumagai and Oba's point charges (Phys. Rev. B 89, 195205) in the crystal's calculated static permittivity. Bader charges are from critic2, with the smooth valence density summed in the whole density's basins, so they can differ from all-electron ones. The warm-ups start from neutral atoms' density, which in a charged cell draws a harmless warning from VASP's mixer (BRMIX).", "definitions": "A positive shift is to a higher binding energy. It's that between two peaks of one sample, with one Fermi level, in the limit of few defects. A defect that moves the Fermi level also moves all the peaks together, which isn't counted. A charged defect's own potential is counted, with no screening by free carriers or by a nearby defect of the other sign. The initial-state part is from the Kohn–Sham core level in the ground state, and the screening part is the rest, which is negative where the electrons screen the hole better than at the reference. The final state is the one that an SCF with a closed shell reached, and there are no satellites, widths or intensities. Few atoms lie beside a dilute defect, so a shift doesn't show that its peak could be seen. A small v is a vacancy.", "lab_check": "This method missed its lab check, whose mark was a mean miss of 25%. On 36 shifts of a host's atom with one or two known bonds changed, r²SCAN's mean miss was 0.63 eV, or 56% of the measured shifts' mean size (59% in HSE06 and 52% in PBEsol). Of the 34 that were measured at 0.3 eV or more, it gave 33 the right sign and 1 almost no shift, but it gave the smaller shift of Si–H in silicon the wrong sign. All are lines of O, C, Si, Ge or As, so no metal's line was checked, and none was measured at a lone defect in a bulk crystal. They are of the same bond at a surface, at an interface or in a film, where its strain, screening and charge differ. Our shift was too large in 13 of the 14 where our defect was charged (mostly O–H), and too small in 15 of the 22 where it was neutral. On 6 shifts between two forms of a guest, mostly in heavily doped or implanted samples, r²SCAN's mean miss was 2.55 eV (89%), with every sign right. Most of that miss is from two shifts in SiO₂ between forms of opposite charge, which it made about 2.5 times too large.", "known_error": "In our tests in r²SCAN, a cell about twice as large moved 35 shifts at 16 charged defects by a mean 0.02 eV (1.5% of their mean size) and at most 0.08, and 12 shifts at 6 neutral ones by a mean 0.04 eV (6%) and at most 0.15, at a deep defect in silicon. A cutoff of 600 eV with harder PAW files for the light elements moved 20 shifts by a mean 0.01 eV (0.7%). Like atoms' core levels in the perfect cells differ by up to 0.04 eV, and mostly by under 0.01, so a shift of under 0.1 eV means little. Searching 61 defects again, with three times the random moves, found a lower state at 7 of their 183 stable charges (4%).", "notes": ["Mg's own line isn't given, as this defect is the reference for Mg's other forms in this crystal.", "With one k-point, atoms that should be alike beside a deep defect in silicon can differ in their places and shifts, and the most shifted of them is the one given. This host's narrow gap probably gives it the same error.", "This PAW file for As freezes the shallow 3d shell that holds the hole, which can put its shifts off, above all beside O or F. "], "lines": [{"line": "As 3d", "atom": "As4", "which": "the As whose bonds the defect changes most, or one of several such, which is on or near a site of its own, 2.5 Å from the nearest part of the defect", "neighbours_in_r²SCAN": "3 Ga at 2.42 Å and 1 Mg at 2.54 Å", "Bader_charge_in_r²SCAN_e": -0.93, "against": "the line of As in the perfect crystal", "shift_eV": {"r²SCAN": -0.66, "HSE06": -0.67, "PBEsol": -0.61}, "agreement_between_methods": "The three methods agree on the sign. They span 0.06 eV, or 9% of their mean size.", "parts_in_r²SCAN_eV": {"initial_state": -0.75, "screening": 0.09}, "alignment_and_images_included_in_r²SCAN_eV": -0.18, "reference_sites_in_r²SCAN": [{"neighbours": "4 Ga at 2.45 Å", "Bader_charge_e": -0.67}]}, {"line": "Ga 2p", "atom": "Ga14", "which": "of the Ga at and around the defect, the one with the largest initial-state shift, which is on or near a site of its own, 4.0 Å from the nearest part of the defect", "neighbours_in_r²SCAN": "4 As at 2.42 to 2.47 Å", "Bader_charge_in_r²SCAN_e": 0.67, "against": "the line of Ga in the perfect crystal", "shift_eV": {"r²SCAN": -0.27, "HSE06": -0.28, "PBEsol": -0.25}, "agreement_between_methods": "The three methods agree on the sign. They span 0.03 eV, or 11% of their mean size.", "parts_in_r²SCAN_eV": {"initial_state": -0.28, "screening": 0.01}, "alignment_and_images_included_in_r²SCAN_eV": -0.17, "reference_sites_in_r²SCAN": [{"neighbours": "4 As at 2.45 Å", "Bader_charge_e": 0.67}]}], "structure_in_r²SCAN": {"shape": "One Mg lies on a 4-fold site of Ga, with 4 As at 2.54 Å.", "largest_force_eV_per_Å": 0.02, "triplet_above_the_closed_shell_at_this_structure_and_k_point_eV": 1.53, "nearest_and_most_shifted_atoms": {"columns": "atom, x, y and z (Å from the defect's middle), Bader charge (e), and initial-state shift (eV; As 3d and Ga 2p) from its own site in the perfect crystal, or for one of the defect's own atoms from its reference. The initial-state shifts of Ga are rough here, with the d shell frozen, which has moved them by up to 0.6 eV, or more than their size", "rows": ["Mg1 0.000 0.000 0.000 +1.53 –", "As2 1.460 -1.462 -1.470 -0.93 -0.75", "As3 -1.469 -1.462 1.461 -0.93 -0.75", "As4 1.461 1.470 1.462 -0.93 -0.75", "As5 -1.465 1.465 -1.465 -0.93 -0.74", "Ga6 2.840 0.035 2.839 +0.67 -0.29", "Ga7 2.840 -2.840 -0.036 +0.67 -0.29", "Ga8 -0.034 -2.841 2.839 +0.67 -0.29", "Ga9 2.840 2.845 0.029 +0.67 -0.29", "Ga10 2.840 -0.029 -2.845 +0.67 -0.29", "Ga11 -2.845 -0.030 2.840 +0.67 -0.29", "Ga12 -2.845 -2.840 0.029 +0.67 -0.29", "Ga13 0.028 2.846 2.841 +0.67 -0.29", "Ga14 -0.034 2.843 -2.844 +0.67 -0.29", "Ga15 0.029 -2.841 -2.847 +0.67 -0.29", "Ga16 -2.843 0.034 -2.844 +0.67 -0.29", "Ga17 -2.844 2.844 -0.034 +0.67 -0.29"]}, "primitive_cell_Å": ["2.8340 -2.8341 0.0000", "-2.8340 0.0000 -2.8340", "2.8340 2.8341 0.0000"], "supercell_matrix": [[3, 6, 3], [3, 0, 3], [3, 0, -3]], "nearest_image_Å": 17}, "run_times": ["r²SCAN relaxation in VASP, with core levels and a triplet's single point (216 atoms): 1,041 s on 16 vCPUs (AMD EPYC).", "r²SCAN relaxation of the perfect cell in VASP, with core levels (216 atoms): 655 s on 16 vCPUs (AMD EPYC).", "r²SCAN single point in VASP, and its Bader charges in critic2, 2 runs (216 atoms): 976 to 1,011 s each on 16 vCPUs (AMD EPYC, Intel Xeon).", "r²SCAN single points without a core hole and with each, in VASP, from a semilocal warm-up, 4 runs (216 atoms): 730 to 1,392 s each on 16 vCPUs (AMD EPYC, Intel Xeon).", "HSE06 single point without a core hole, in VASP, from a semilocal warm-up, 4 runs (216 atoms): 1,531 to 2,547 s each on 16 vCPUs (AMD EPYC, Intel Xeon).", "HSE06 single point with a core hole, in VASP, from a semilocal warm-up, 4 runs (216 atoms): 1,613 to 2,780 s each on 16 vCPUs (AMD EPYC, Intel Xeon).", "PBEsol single points without a core hole and with each, in VASP, from a semilocal warm-up, 4 runs (216 atoms): 516 to 630 s each on 16 vCPUs (AMD EPYC).", "PBEsol single point without a core hole, in VASP, from a semilocal warm-up (216 atoms): 140 s on 16 vCPUs (Intel Xeon)."]}